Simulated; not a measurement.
{"formula": "CuUO4", "space_group": "P2_1/c", "property": "magnetic ground state among collinear orders", "method": {"name": "r²SCAN", "program": "dft", "known_error": "On insulators without a U in our tests, it told rightly whether a magnet has a net moment or is an antiferromagnet in 124 of 135, missed measured ordered moments by 0.4 μB on average, and gave an order to 9 of 22 that really have none."}, "notes": ["The moments are spins alone, and a site's is that within a sphere whose radius is about 0.4 of its atom's shortest bond.", "A label such as O1 counts that element's sites, in the structure's order.", "The values with spin–orbit coupling rest on a further run, with no atom moved and the spins started along c. All the others leave it out."], "caution": "Some of these results are doubtful; see the notes after them.", "values": {"magnetic_order": "antiferromagnetic", "kind_of_order_is_decided_in_this_method": true, "net_moment_μB_per_formula_unit": 0.0, "site_moments_μB": {"Cu": [0.64, -0.64], "U": [0.04, -0.04], "O1": [0.05, -0.05], "O2": [0.07, -0.07]}, "with_spin_orbit": {"sizes_of_spin_moments_μB": {"Cu": 0.64}}, "without_it_on_the_same_k_points": {"sizes_of_spin_moments_μB": {"Cu": 0.64}}, "list_of_orders": [{"order": "the ground state's order (spins opposed in half of the Cu–Cu pairs at 3.99 Å, all at 4.98 Å, all at 5.45 Å and all at 6.23 Å)", "energy_meV_per_magnetic_atom": -6.6}, {"order": "spins opposed in half of the Cu–Cu pairs at 3.99 Å, all at 4.98 Å, all at 5.45 Å and none at 6.23 Å", "energy_meV_per_magnetic_atom": -6.1}, {"order": "spins opposed in none of the Cu–Cu pairs at 3.99 Å, none at 4.98 Å, all at 5.45 Å and none at 6.23 Å", "energy_meV_per_magnetic_atom": -4.3}, {"order": "spins opposed in all of the Cu–Cu pairs at 3.99 Å, none at 4.98 Å, none at 5.45 Å and none at 6.23 Å", "energy_meV_per_magnetic_atom": -3.7}, {"order": "parallel spins", "energy_meV_per_magnetic_atom": 0}]}, "structure": {"cell": {"a": 5.454, "b": 4.976, "c": 6.232, "beta": 111.58}, "sites": [["Cu", "2a", 0, 0, 0], ["U", "2d", 0.5, 0, 0.5], ["O", "4e", 0.1871, 0.2067, 0.4242], ["O", "4e", 0.3302, 0.6813, 0.6603]], "relaxed_in": "r²SCAN", "starting_structure": "a calculated one from the Materials Project"}, "ground_state": {"method": "r²SCAN", "program": "dft", "energy_above_hull_meV_per_atom": 9}, "notes_on_the_results": {"notes": ["By their coarse meshes of k-points, the list's energies can be several meV off.", "Spins are opposed in half of the Cu–Cu pairs at 3.99 Å and in all at 4.98 Å. The spins form alternating (1 1 −1) layers, 3.4 Å apart.", "This is the lowest state found from 11 collinear starts. The list's distances and energies, per Cu, are from rougher runs with fewer k-points, on the structure relaxed from parallel spins. With the full k-points, and relaxed only where that promised a gain, this state lies 6.6 meV per Cu below parallel spins. Relaxing this order promised next to no gain, so its structure is the one to which the parallel start relaxed. The list leaves out further states, from −1.5 up.", "Without a U, the gap in r²SCAN of a compound with moments on an open d shell can be several times too narrow."]}}